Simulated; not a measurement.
{"material": "amorphous Fe₅₉Co₂₁Zr₁₃Ga₇", "nominal_atomic_percent": {"Co": 21.0, "Fe": 59.0, "Ga": 7.0, "Zr": 13.0}, "how_its_cells_were_made": "The learned potential PET-OMat-S 1.0 cooled 4 melts of about 100 atoms (starting temperature 1600 to 1800 K) at 12 to 14 K/ps, with its pressure corrected to DFT's, to 45% of their starting temperature, and then to 300 K in a few ps. VASP, in r²SCAN at one k-point, with collinear spin from a ferromagnetic start, then relaxed each glass's atoms and volume at 0 K. So fast a quench leaves more disorder than a real glass has, and the composition may really crystallise or unmix.", "cell": "Number 4 of 4. One cell's values scatter about the glass's.", "atoms_in_the_cell": {"Co": 21, "Fe": 59, "Ga": 7, "Zr": 13}, "structure": {"method": "A learned potential's quench, relaxed in r²SCAN by VASP.", "cubic_cell_side_angstrom": 11.002, "positions_angstrom": {"Co": [[2.66, 7.19, 3.46], [9.39, 2.97, 0.36], [10.29, 8.36, 8.69], [6.39, 10.56, 3.65], [7.47, 3.36, 2.24], [9.45, 9.47, 6.05], [5.57, 5.02, 6.36], [2.53, 9.06, 5.08], [7.15, 6.77, 6.54], [2.04, 3.9, 5.5], [2.06, 9.56, 2.72], [4.59, 5.61, 0.14], [9.02, 8.54, 10.75], [10.51, 1.44, 3.9], [5.97, 6.35, 4.27], [1.27, 6.71, 8.23], [1.47, 0.7, 8.95], [5.36, 8.49, 7.8], [1.85, 0.81, 2.89], [0.18, 6.93, 10.32], [8.51, 6.59, 9.38]], "Fe": [[10.73, 10.49, 2.36], [7.66, 4.85, 7.91], [9.51, 1.06, 6.0], [4.51, 8.69, 3.69], [4.1, 3.16, 6.09], [5.8, 3.51, 4.37], [5.8, 1.46, 9.47], [9.74, 3.49, 2.76], [0.15, 1.8, 1.51], [7.45, 10.89, 5.8], [1.3, 3.08, 3.37], [6.95, 10.4, 10.06], [8.35, 7.43, 4.45], [3.85, 0.75, 1.2], [4.47, 10.04, 6.03], [6.82, 8.39, 2.82], [6.05, 10.81, 7.71], [9.82, 5.85, 3.17], [8.12, 2.56, 9.21], [7.84, 1.86, 4.28], [0.53, 10.65, 5.03], [9.13, 8.1, 2.06], [0.87, 2.53, 10.34], [2.19, 10.58, 7.04], [0.16, 8.88, 0.67], [10.76, 10.63, 7.69], [3.75, 5.18, 4.41], [4.87, 6.81, 2.25], [3.02, 8.3, 7.42], [4.05, 1.22, 7.57], [9.36, 6.06, 0.64], [8.77, 10.08, 3.84], [3.75, 2.65, 3.38], [10.44, 1.98, 8.49], [0.38, 4.33, 1.14], [2.7, 1.19, 5.18], [8.41, 0.44, 8.14], [1.02, 5.41, 3.83], [3.79, 7.01, 9.31], [7.93, 10.09, 1.33], [5.87, 6.34, 8.54], [3.25, 5.41, 7.27], [0.72, 4.48, 7.27], [2.42, 2.74, 1.21], [0.76, 1.82, 6.46], [1.66, 0.04, 0.39], [2.28, 2.89, 7.99], [4.46, 7.24, 5.83], [5.31, 4.51, 2.31], [5.92, 1.6, 2.55], [5.28, 1.19, 5.1], [4.02, 11.0, 3.43], [6.5, 8.72, 5.38], [10.59, 3.65, 5.04], [9.36, 3.42, 6.99], [1.9, 6.65, 5.76], [8.83, 1.19, 2.21], [2.83, 5.07, 2.02], [0.68, 8.62, 6.72]], "Ga": [[7.43, 6.0, 2.28], [1.44, 9.19, 9.38], [4.93, 2.98, 0.52], [3.27, 1.79, 10.01], [5.33, 9.86, 1.37], [7.34, 1.55, 0.36], [0.75, 6.69, 1.68]], "Zr": [[7.9, 8.76, 8.04], [0.07, 8.15, 4.02], [6.79, 2.42, 6.84], [9.85, 0.16, 10.55], [10.14, 4.62, 9.4], [2.98, 8.1, 0.72], [6.44, 7.71, 10.91], [7.17, 4.57, 10.75], [2.21, 4.95, 10.14], [4.84, 3.87, 8.76], [9.97, 6.41, 6.54], [4.1, 10.1, 9.53], [8.03, 4.66, 4.86]]}}, "density": {"method": "The volume that VASP's r²SCAN gave after the learned potential's quench.", "known_error": "Against 31 measured amorphous metals it was 3% high on average, and its root-mean-square error in a change was 9%.", "g_per_cm3": 7.74}}